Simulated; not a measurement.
{"title": "Diffusion of Ca through RhSi, by Si vacancies", "series": ["Ca in silicides, on a non-metal's site", "Guests in RhSi, on the Si site"], "method": "Plane-wave PAW DFT in our DFT code, in a neutral periodic cell of the ideal crystal, of fixed size, at 0 K, with no zero-point energy or spin–orbit coupling. The learned potential PET-OMat-S 1.0 proposed starting structures, and gives none of the values. r²SCAN relaxed them with quicker settings: a 2×2×2 k-mesh, a smearing of 0.2 eV, coarser grids, larger cores for a host's late metals, and plane waves that fade out around 390 eV. r²SCAN's energies are single points at those structures, on a 6×6×5 mesh (interpolated from a coarser one) with that cutoff at 450 eV and a search for lower electronic and magnetic states, and are extrapolated from a smearing of 0.1 eV to none. PBEsol, RPBE and optB86b-vdW gave single points on the coarse mesh, with spin only where r²SCAN has moments and with those structures stretched to each one's own lattice, and take r²SCAN's correction for the mesh.", "search": "The potential found 22 forms and tried 115 paths between them. r²SCAN then made 18 relaxations, screened the saddles that could matter by single points, and made 13 climbing-image elastic bands, from bent starts. No saddle's vibrations were calculated. The search allows one vacancy, within 4.9 Å of the guest, and at most one host atom on a wrong site, so it leaves out clusters of vacancies. This is diffusion through the perfect lattice, while in a real film grain boundaries are often much faster.", "definitions": "The migration barrier is the highest saddle of the lowest path found on which the guest can travel without end, over the defect's lowest form. The pair has to travel as a whole, so the vacancy must also get round the guest, or leave it and come back. A binding energy is positive where the two attract. The activation energies are the highest saddle over the lone guest on its site, with and without the cost of making the vacancy, and hold at low temperature while few guests are paired. But where a vacancy costs less than the binding energy, most guests on these sites are paired in equilibrium, so the one with equilibrium vacancies counts from the pair, and equals the migration barrier. Clusters aren't allowed for. A guest that prefers another sort of site has to pay that difference too. A removed host atom goes to a reservoir at either of two limits. Each is where the host meets that pure element (face-centred cubic Rh; diamond-cubic Si) or, if that comes first, where the other element's vacancies cost nothing. Each method has its own limits, which are named as in r²SCAN. These are outer bounds, which ignore antisites, the host's other compounds and any that the guest would form. A relaxation volume is by how much the defect would swell the crystal at a fixed shape (which the bulk modulus also assumes), and directions are on the conventional cell's three axes.", "known_errors": "Against measurements, the main method's activation energies with equilibrium vacancies, taken at a pure element's chemical potential or midway between the two and not at these records' narrower limits, were 51% off on average (2.25 eV, and at worst 101% too high, for Mo in MoSi₂) for 10 cases in TiC, ZrC, NbC, NiAl, MoSi₂, TiSi₂, CoSi₂ and TiN, and 9 were too high. That misses our mark for the values. The other functionals erred alike. The cell's size and the search's limits explain a part. The rest, which wasn't tested, is probably that real samples are off stoichiometry, and diffuse by clusters of defects or along boundaries. So diffusion in a real film may be many decades faster. The barrier wasn't checked apart from the other terms. In tests, a final mesh 1.6 times as dense moved 9 barriers by 0.01 eV on average (0.4% of their size, and 0.03 eV at most), and 21 vacancies' formation energies by 0.03 eV on average (1.4% of their size, and 0.13 eV at most). Cells of twice the size moved 14 barriers by 0.09 eV on average (3.0% of their size, and 0.39 eV at most), and 12 vacancies' formation energies by 0.07 eV on average (2.3% of their size, and 0.29 eV at most). VASP in our DFT code's place moved 7 barriers by 0.01 eV on average (0.3% of their size, and 0.02 eV at most), and 4 vacancies' formation energies by 0.01 eV on average (0.3% of their size, and 0.02 eV at most). The search can miss a lower path or form. Of 53 routes that a test searched again, twice as hard and with other potentials, 4 ended with a saddle or a resting form over 0.1 eV lower, and 2 with one that much higher, by up to 23% of the barrier. Binding energies are less sure in proportion. The denser mesh moved 7 of them by 0.03 eV on average (9% of their size, and 0.06 eV at most), and the larger cells moved 10 by 0.04 eV (10%, and 0.14 eV at most).", "doubts": ["Some of these results are doubtful; see the notes after them."], "host": {"name": "RhSi", "structure": "MnP type", "space_group": "Pnma (62)", "r²SCAN lattice constants, Å": [5.545, 3.092, 6.376], "r²SCAN bulk modulus, GPa": 218, "supercell": "96 sites, at least 11.26 Å from their images", "formation energy, eV per atom": {"r²SCAN": -0.85, "PBEsol": -0.88, "RPBE": -0.79, "optB86b-vdW": -0.78}, "r²SCAN mean Bader charges, e": {"Rh": -0.81, "Si": 0.81}, "r²SCAN chemical potentials, in eV from the pure elements'": {"Rh-rich": {"Rh": 0.0, "Si": -1.69}, "Si-rich": {"Rh": -1.69, "Si": 0.0}}}, "values": {"migration barrier, eV": {"r²SCAN": 1.96, "PBEsol": 1.93, "RPBE": 1.84, "optB86b-vdW": 1.93}, "vacancy's formation energy, eV": {"against pure Si": {"r²SCAN": 3.07, "PBEsol": 3.29, "RPBE": 2.79, "optB86b-vdW": 3.06}, "Rh-rich": {"r²SCAN": 1.38, "PBEsol": 1.52, "RPBE": 1.21, "optB86b-vdW": 1.49}, "Si-rich": {"r²SCAN": 3.07, "PBEsol": 3.29, "RPBE": 2.79, "optB86b-vdW": 3.06}}, "activation energy with equilibrium vacancies, eV": {"Rh-rich": {"r²SCAN": 2.09, "PBEsol": 2.27, "RPBE": 1.87, "optB86b-vdW": 2.22}, "Si-rich": {"r²SCAN": 3.78, "PBEsol": 4.04, "RPBE": 3.45, "optB86b-vdW": 3.79}}, "binding energy of the lowest pair, eV": {"r²SCAN": 1.25, "PBEsol": 1.18, "RPBE": 1.18, "optB86b-vdW": 1.2}, "activation energy at a fixed concentration of vacancies, eV": {"r²SCAN": 0.71, "PBEsol": 0.75, "RPBE": 0.66, "optB86b-vdW": 0.73}, "r²SCAN binding energy of a pair 4.83 Å apart, partly with the quicker settings, eV": 0.16, "the path's highest hop that moves the guest": {"in which": "the guest moves 1.59 Å", "its top over the lowest pair, eV": {"r²SCAN": 0.52, "PBEsol": 0.48, "RPBE": 0.46, "optB86b-vdW": 0.56}}, "directions": "That barrier is for travel along [0 1 0] or any equivalent. A vacancy that goes further than 4.9 Å from the guest wasn't tried, and might open more directions at that barrier.", "migration barrier in all three dimensions (an upper bound), eV": {"r²SCAN": 2.56, "PBEsol": 2.81, "RPBE": 2.42, "optB86b-vdW": 2.61}, "agreement": "r²SCAN, PBEsol, RPBE and optB86b-vdW put the migration barrier from 1.84 to 1.96 eV, a spread of 6% of r²SCAN's value."}, "rates": {"about": "Each is log₁₀ of a rate in s⁻¹, as ν exp(−E/kT) with that functional's energy. ν is 4.4 THz, the frequency in a sine-shaped well of the limiting hop's r²SCAN height, length and mass. That leaves out the entropy and the number of equivalent hops, which can add two or more decades, and an error of 0.1 eV is 0.75 decades at 400 °C.", "one pair's passages over the highest saddle": {"100 °C": {"r²SCAN": -13.8, "PBEsol": -13.4, "RPBE": -12.2, "optB86b-vdW": -13.4}, "400 °C": {"r²SCAN": -2.0, "PBEsol": -1.8, "RPBE": -1.1, "optB86b-vdW": -1.8}, "800 °C": {"r²SCAN": 3.5, "PBEsol": 3.6, "RPBE": 4.0, "optB86b-vdW": 3.6}}}, "the lowest form, in r²SCAN": {"form": "The guest lies off the sites, 0.94 Å from the nearest. Empty or shared sites: Si (0.9 Å from the guest), Rh (1.5 Å from the guest), Si (3.9 Å from the guest). An atom of Rh (3.1 Å from the guest) lies off the sites, 2.27 Å from an atom of Si.", "guest's nearest atoms' distances, Å": {"Rh": [2.63, 2.68, 2.68, 3.09, 3.19, 3.19, 3.34, 3.34], "Si": [3.09, 3.09, 3.13, 3.13, 3.19, 3.19, 3.24, 3.24]}, "guest's Bader charge, e": 1.33, "guest's Bader volume, Å³": 11.7, "guest's moment, μB": 0.0, "relaxation volume, Å³": 5.1, "atoms around the guest (x y z from it, Å)": "Rh -1.86 0.00 -1.86; Rh 1.09 -1.80 1.66; Rh 1.09 1.80 1.66; Rh 1.57 0.00 -2.65; Si -0.08 -1.56 -2.67; Si -0.08 1.56 -2.67; Si -2.76 -1.46 -0.09; Si -2.76 1.46 -0.09; Rh -1.77 -1.54 2.17; Rh -1.77 1.54 2.17; Si -0.72 -3.05 0.62; Si -0.72 3.05 0.62; Si 2.83 -1.58 -0.06; Si 2.83 1.58 -0.06; Rh 1.06 -2.99 -1.04; Rh 1.06 2.99 -1.04"}, "the highest saddle, in r²SCAN": {"on a hop in which": "an atom of Si moves 3.69 Å", "that atom's nearest atoms' distances, Å": {"Rh": [2.25, 2.29, 2.29, 2.3], "Si": [2.62, 2.63]}, "guest's nearest atoms' distances, Å": {"Rh": [2.59, 2.6, 2.65, 2.74, 2.78, 3.02], "Si": [2.81, 2.82, 3.02, 3.31]}, "guest's Bader charge, e": 1.24, "guest's Bader volume, Å³": 11.2, "guest's moment, μB": 0.0, "relaxation volume, Å³": 10.9, "atoms around the guest (x y z from it, Å)": "Rh -0.82 -1.40 2.01; Rh -0.89 0.72 -2.34; Rh 2.04 0.50 -1.62; Rh 2.01 -1.39 1.24; Rh -0.86 1.93 1.80; Si -1.88 2.03 -0.51; Si 0.22 -2.80 0.24; Si -2.19 -1.08 -1.77; Rh 1.98 1.97 1.17; Si 0.93 -1.12 -2.97; Si 0.25 3.37 0.22"}, "path": {"about": "Energies here are r²SCAN's with the quicker settings, over form A, which is the lowest with the final ones. These hops can be repeated without end, and each round advances the guest by 1.55 Å along [0 1 0] on average.", "forms": {"A": {"energy, eV": 0.0, "form": "The guest lies off the sites, 0.94 Å from the nearest. Empty or shared sites: Si (0.9 Å from the guest), Rh (1.5 Å from the guest), Si (3.9 Å from the guest). An atom of Rh (3.1 Å from the guest) lies off the sites, 2.27 Å from an atom of Si."}, "B": {"energy, eV": 0.41, "form": "The guest is on a site of Si, 0.56 Å from its centre. Empty site: Si (2.1 Å from the guest)."}, "C": {"energy, eV": 0.87, "form": "The guest is on a site of Si, 0.21 Å from its centre. Empty site: Si (4.9 Å from the guest)."}}, "hops": [{"from": "B", "to": "C", "in which": "an atom of Si moves 3.69 Å", "top, eV": 1.95}, {"from": "C", "to": "B", "in which": "an atom of Si moves 3.69 Å", "top, eV": 1.95}, {"from": "B", "to": "B", "in which": "the guest moves 1.59 Å", "top, eV": 0.51}]}, "notes_on_the_results": {"doubts": ["A host atom's hop limits the path, and atoms can take wrong sites well under its top. Cycles with two host atoms on wrong sites weren't tried, so the barrier is an upper bound.", "The host's atoms are arranged otherwise in the lowest pair than round the lone vacancy. The other methods take r²SCAN's choice for each, which may itself make their binding energies differ."]}, "run_times": ["r²SCAN relaxation of the perfect supercell, in our DFT code (96 atoms): 36 s on 16 vCPUs (AMD EPYC).", "r²SCAN single points at the full cutoff, on the fine mesh with a search for lower electronic states, and on the coarse mesh, in our DFT code, 9 runs (95 to 96 atoms): 28 to 65 s each on one H100.", "single points in PBEsol, RPBE, optB86b-vdW, in our DFT code, 4 runs (95 to 96 atoms): 8 to 26 s each on one H100.", "relaxations of a reference crystal or molecule in each functional, in our DFT code, 8 runs (1 to 8 atoms): 6 to 69 s each on 8 vCPUs (AMD EPYC, Intel Xeon 6975P-C).", "a search for forms and paths with the learned potential PET-OMat-S 1.0, which only proposes structures (95 atoms): 785 s on 8 vCPUs (Intel Xeon).", "a stretch of the search for the lowest path, which is many r²SCAN relaxations and elastic bands, in our DFT code (95 atoms): 287 s on one H100.", "a search for single sites' forms with the learned potential PET-OMat-S 1.0, which only proposes structures, 2 runs (95 to 96 atoms): 71 to 235 s each on 4 vCPUs (AMD EPYC).", "r²SCAN relaxations of one site, in our DFT code, 2 runs (95 to 96 atoms): 47 to 111 s each on 8 vCPUs (AMD EPYC, AMD EPYC 9755)."]}